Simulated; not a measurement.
{"formula": "C16H15F3N2S", "space_group": "P-1", "property": "refractive index and optical absorption", "method": {"name": "r²SCAN+rVV10 by independent particles, moved to HSE06's gap, without excitons, local fields, phonons or spin–orbit coupling", "program": "dft", "known_error": "In our tests on three crystals of molecules or rare-gas atoms the refractive index was 6 to 9% too high, partly because their relaxed cells are denser than the measured ones."}, "notes": ["Local fields, which are strong in a molecule or a molecular ion, would lower the index most along its bonds, and can halve the birefringence.", "The onsets rest on HSE06's gap, which is too narrow in such crystals, and leave out excitons, which lower a real edge and so take back much of that error, or reverse it. In our two tests, that gap lay 0.3 and 0.4 eV above the measured edge of absorption.", "Coordinates of k are in the reciprocal axes of the conventional cell.", "The remaining notes are on the crystal's structure and ground state.", "In a crystal of molecules, the gap in r²SCAN+rVV10 was typically 35 to 45% narrower than by G₀W₀ in our tests."], "caution": "The crystal's structure or ground state is in some doubt; see the notes after the results.", "values": {"refractive_index_at_long_wavelengths": 1.77, "electronic_permittivity": 3.15, "refractive_index_at_589_nm": 1.82, "refractive_index_at_589_nm_by_polarisation": {"at 15° from b": 1.62, "at 34° from a": 1.85, "at 43° from c": 1.99}, "birefringence_at_long_wavelengths": 0.321, "birefringence_at_589_nm": 0.373, "abbe_number": 20, "onset_of_direct_absorption_at_1_per_μm_eV": 4.3, "onset_above_band_gap_eV": 0.06, "onset_of_direct_absorption_at_10_per_μm_eV": 4.35, "direct_absorption_at_589_nm_per_μm": 0, "efficiency_of_an_ideal_solar_cell_0.5_μm_thick_by_direct_absorption_percent": 0.0}, "structure": {"cell": {"a": 6.509, "b": 6.993, "c": 16.333, "alpha": 76.07, "beta": 82.63, "gamma": 94.58}, "sites": [["C", "2i", 0.0583, 0.2963, 0.2424], ["C", "2i", 0.0166, 0.6351, 0.8338], ["C", "2i", 0.0203, 0.8549, 0.1661], ["C", "2i", 0.0483, 0.8249, 0.2508], ["C", "2i", 0.0697, 0.7345, 0.6798], ["C", "2i", 0.2321, 0.6183, 0.4169], ["C", "2i", 0.2231, 0.5958, 0.8309], ["C", "2i", 0.1907, 0.9144, 0.1013], ["C", "2i", 0.2468, 0.8565, 0.2723], ["C", "2i", 0.2738, 0.8325, 0.3641], ["C", "2i", 0.3066, 0.531, 0.9134], ["C", "2i", 0.2776, 0.6966, 0.6775], ["C", "2i", 0.3538, 0.6234, 0.7539], ["C", "2i", 0.3893, 0.9441, 0.1218], ["C", "2i", 0.4168, 0.9158, 0.2069], ["C", "2i", 0.4217, 0.3236, 0.4303], ["H", "2i", 0.0851, 0.219, 0.6986], ["H", "2i", 0.1348, 0.167, 0.85], ["H", "2i", 0.0116, 0.7906, 0.6202], ["H", "2i", 0.0827, 0.3847, 0.1057], ["H", "2i", 0.0786, 0.5517, 0.4111], ["H", "2i", 0.1661, 0.9163, 0.3944], ["H", "2i", 0.2168, 0.2598, 0.2408], ["H", "2i", 0.2329, 0.6107, 0.4845], ["H", "2i", 0.1676, 0.9375, 0.0352], ["H", "2i", 0.4315, 0.892, 0.3685], ["H", "2i", 0.3797, 0.8868, 0.5593], ["H", "2i", 0.5102, 0.5838, 0.3427], ["H", "2i", 0.4285, 0.055, 0.7772], ["H", "2i", 0.5146, 0.5953, 0.7536], ["H", "2i", 0.477, 1.0082, 0.9282], ["N", "2i", 0.3926, 0.5057, 0.3879], ["N", "2i", 0.4076, 0.7551, 0.598], ["S", "2i", 0.2545, 0.1932, 0.5175], ["F", "2i", 0.2341, 0.3415, 0.956], ["F", "2i", 0.2494, 0.6437, 0.967], ["F", "2i", 0.5157, 0.5423, 0.9023]], "relaxed_in": "r²SCAN+rVV10", "starting_structure": "a measured one from the Crystallography Open Database"}, "ground_state": {"method": "r²SCAN+rVV10", "program": "dft", "energy_above_hull_meV_per_atom": 226, "magnetic_order": "none"}, "notes_on_the_results": {"notes": ["Every transition is moved up by 0.77 eV, which makes the least direct gap 4.30 eV, as in HSE06. The band gap in HSE06 is 4.24 eV, and without phonons nothing is absorbed between the two.", "The transition across r²SCAN+rVV10's least direct gap, at the zone-boundary point k = (0, 0.5, 0), is forbidden or nearly so: its Kane energy 2|p|²/m is under 0.01 eV. The first transition at that point whose mean Kane energy is 1 eV or more lies 0.15 eV higher. But absorption is strong just above that gap, so the transition across the least direct gap doesn't describe the edge.", "The polarisations' onsets lie close together: their spread, from where one reaches 1 per μm to where all do, is 0.08 eV.", "Up to 11 eV, the mean ε₂, smoothed by 0.1 eV, has peaks of 3.0 at 4.5 eV, 7.3 at 6.1 eV and 1.2 at 7.2 eV.", "The remaining notes are on the crystal's structure and ground state.", "The crystal's relaxation moved far from the starting structure.", "Its volume ends 10% smaller and its cell's a ends 7% shorter than in the measured structure from which it began. The calculation leaves out thermal and zero-point expansion."]}, "run_times": {"this_property": ["HSE06 single point with band energies (74 atoms, 9 k-points, bands at 7 k-points): 25 s on 32 vCPUs (AMD EPYC).", "r²SCAN+rVV10 single point with independent-particle optics (74 atoms, 32 k-points, 16-point k-mesh for the optics, 291 bands, k·p interpolation between the k-points): 2.5 min on 16 vCPUs (Intel Xeon).", "r²SCAN+rVV10 single point with independent-particle optics (74 atoms, 32 k-points, 1 k-point for the optics, 110 empty bands): 57 s on 16 vCPUs (Intel Xeon).", "Together these used 68 vCPU-minutes."]}}